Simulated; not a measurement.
{"fragment": "C6H6", "formula": "C6H6", "abbreviations": {"C6H6": "benzene, C6H6"}, "face": "Rh(100)", "about": "Part of a network of reactions for the thermal atomic layer deposition of Rh on itself. The slab was cut from the crystal at rev-vdW-DF2's lattice (a = 3.811 Å), and is 7.6 Å thick, with its lowest 60% of atoms held. In rev-vdW-DF2 its surface energy is 14% above that of the lowest face that was tried, (111). In rev-vdW-DF2's tests of this slab with Cl, CO and an adatom, a finer k-mesh than the energies' moved an energy of adsorption by up to 0.01 eV (0.6%), a wider cell (where the site was the same) by 0.007 eV (0.4%), and more held layers by 0.02 eV (1.1%), where the percentages are of those energies' mean size.", "method": "Plane-wave PAW DFT. rev-vdW-DF2 made the structures and vibrations, from starts that learned potentials proposed, and r²SCAN+rVV10, optB88-vdW and RPBE are single points on those structures. optB88-vdW is close kin to rev-vdW-DF2, so their agreement shows little, and RPBE has no dispersion, so it binds large fragments too weakly. A star marks what is adsorbed. Each fragment is alone in its cell on a clean face, where a film that grows is crowded and rough. Energies are electronic, with no zero-point energy unless they say so. The slab is Rh80, with its lowest 48 atoms held, in a cell of 1.16 nm² by 22.5 Å, with a dipole correction. Its k-mesh is 2×2 shifted for structures and 3×3 for energies, which are extrapolated from a Gaussian smearing of 0.2 eV. Each energy had a search for lower electronic states. rev-vdW-DF2's also tested for a magnet, and the other methods have spin only where it found one. Free molecules and solids were relaxed in rev-vdW-DF2 too, in cells and meshes of their own, and each method has one cutoff for them and the slab. Atoms count as bonded within 1.22 times the sum of their covalent radii plus 0.1 Å, and hollows of different stacking aren't told apart. Wavenumbers are with the slab held still, so by the reduced mass the stretch of a bond to one of its atoms is too low, by up to about half where that atom is much the lighter.", "search": "The learned potential PET-MAD relaxed 112 starts, which were made by docking it at random sites. It then tried 96 changes to the lowest. Another learned potential relaxed 144 more starts. DFT relaxed 3 of the proposed structures.", "known_errors": ["Against 9 binding energies of H, O and small molecules on Ru, Rh and Ir, derived from measurements, the mean absolute error was 0.33 eV (29% of the mean size) in rev-vdW-DF2, 0.49 (43%) in r²SCAN+rVV10, 0.33 (29%) in optB88-vdW and 0.29 (25%) in RPBE. In rev-vdW-DF2, all of them were too strong. RPBE's error is mostly that of NH₃ and two alkanes, which it binds too weakly or not at all. In rev-vdW-DF2, 7 differences between them of over 0.2 eV (0.61 on average) were 25% off, and 100% had the right sign. So rev-vdW-DF2 missed our pass mark (0.2 eV and 25%, with differences under 50% off and 85% right in sign). Trends between faces are barely tested. No measured case had a halogen, a precursor or a large ligand, or was on Mo or a compound.", "A random 75 early fragments were searched again, about three times as hard and from another seed. In rev-vdW-DF2 that found a state over 0.1 eV lower (3% of a mean formation energy) in 6 of them, by at most 0.8 eV. The larger ones among them had had about 50 to 65 starts on PET-MAD, where later ones have 112."], "first_starts_that_became_something_else_on_PET-MAD": {"cyclo[CCHCHCHCHCH]* + H*": 16}, "adsorption_energy_eV": {"reaction": "C6H6(g) → C6H6*", "rev-vdW-DF2": -2.91, "r²SCAN+rVV10": -3.36, "optB88-vdW": -2.76, "RPBE": -1.21, "range": "2.15 eV, 84% of their mean size (0.60 eV without RPBE)", "signs": "agree"}, "formation_energy_eV": {"reaction": "6 CH4(g) → C6H6* + 9 H2(g)", "rev-vdW-DF2": 3.45, "r²SCAN+rVV10": 3.91, "optB88-vdW": 3.52, "RPBE": 5.79, "range": "2.34 eV, 56% of their mean size (0.46 eV without RPBE)", "signs": "agree"}, "desorption": {"about": "Whole, by detailed balance with an ideal gas, assuming that every collision sticks with no barrier, on 15 sites a nm². It may react sooner. The adsorbate's atoms vibrate harmonically on a rigid slab, with imaginary modes and those under 50 cm⁻¹ raised to that, which understates the entropy of what is loosely bound.", "°C": [200, 300, 400], "rev-vdW-DF2_zero_point_change_on_adsorbing_eV": -0.03, "free_energy_of_adsorption_at_10_Pa_eV": {"rev-vdW-DF2": [-1.68, -1.42, -1.17], "r²SCAN+rVV10": [-2.12, -1.87, -1.61], "optB88-vdW": [-1.53, -1.27, -1.02], "RPBE": [0.03, 0.28, 0.54]}, "log10_rate_constant_per_s": {"rev-vdW-DF2": [-13.9, -8.6, -4.8], "r²SCAN+rVV10": [-18.7, -12.5, -8.2], "optB88-vdW": [-12.3, -7.2, -3.7], "RPBE": [4.2, 6.4, 7.9], "range": [22.9, 18.9, 16.1], "range_without_RPBE": [6.4, 5.3, 4.5]}}, "in_rev-vdW-DF2": {"bonded": "C to 1 Rh (×6)", "bonds_to_the_slab_Å": {"C1–Rh(s)": [2.25], "C3–Rh(s)": [2.12], "C5–Rh(s)": [2.25], "C7–Rh(s)": [2.25], "C9–Rh(s)": [2.12], "C11–Rh(s)": [2.25]}, "own_bonds_Å": {"C1–C3": 1.46, "C3–C5": 1.46, "C5–C7": 1.43, "C7–C9": 1.46, "C1–C11": 1.43, "C9–C11": 1.46}, "bader_charge_e": -0.14, "bader_charges_e": {"C1": -0.08, "C3": -0.08, "C5": -0.08, "C7": -0.08, "C9": -0.08, "C11": -0.08}, "work_function_eV": {"clean": 5.37, "with_it": 4.53}, "d_band_centre_of_the_bonded_atoms_when_clean_eV": -1.69, "largest_move_of_a_slab_atom_Å": 0.13, "wavenumbers_cm-1": "57 87 102 302 315 359 433 493 550 552 622 752 788 791 844 862 870 872 923 932 981 1090 1112 1130 1292 1318 1368 1379 1385 1433 3020 3022 3056 3058 3067 3069", "structure_Å": "C1 0.00 0.00 2.15; H2 0.25 -1.00 2.53; C3 -1.41 0.36 2.11; H4 -2.12 -0.35 2.56; C5 -1.77 1.77 2.15; H6 -2.77 2.02 2.52; C7 -0.76 2.78 2.15; H8 -1.01 3.78 2.52; C9 0.65 2.42 2.11; H10 1.36 3.13 2.56; C11 1.01 1.01 2.15; H12 2.01 0.76 2.52; Rh(s) 0.98 0.03 0.13; Rh(s) -1.74 0.03 0.04; Rh(s) -1.74 2.75 0.13; Rh(s) 0.99 2.76 0.04"}, "run_times": ["a search for a fragment's poses with the learned potential PET-MAD (92 atoms): 657 s on 16 vCPUs (Intel Xeon).", "relaxations with a learned potential, and not DFT (92 atoms): 16 s on one shared H100.", "rev-vdW-DF2 relaxation of a slab, 4 runs (80 to 92 atoms): 67 to 836 s each on 16 vCPUs (AMD EPYC, Intel Xeon).", "rev-vdW-DF2 single point on a slab, with a search for lower electronic states, 3 runs (80 to 92 atoms): 26 to 531 s each on 16 vCPUs (AMD EPYC).", "r²SCAN+rVV10 single point on a slab, with a search for lower electronic states, 2 runs (80 to 92 atoms): 254 to 309 s each on 16 vCPUs (AMD EPYC, Intel Xeon).", "optB88-vdW single point on a slab, with a search for lower electronic states, 2 runs (80 to 92 atoms): 98 to 122 s each on 16 vCPUs (Intel Xeon).", "RPBE single point on a slab, with a search for lower electronic states, 2 runs (80 to 92 atoms): 41 to 92 s each on 16 vCPUs (Intel Xeon).", "rev-vdW-DF2 force constants of an adsorbate by finite differences in the DFT code, 2 runs (92 atoms): 910 to 987 s each on 16 vCPUs (Intel Xeon)."]}